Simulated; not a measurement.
{"formula": "CaMgAu2Al2", "space_group": "P-3m1", "property": "electric field gradients and quadrupole couplings", "method": {"name": "r²SCAN", "program": "dft", "known_error": "These runs use's own PAW data, which differ from the ground state's."}, "notes": ["The gradients are for atoms at rest. Vzz is the tensor's principal value of largest size. A coupling is the size of eQVzz/h, for the isotope's tabulated quadrupole moment Q (Stone, IAEA, INDC(NDS)-0833, 2021).", "Spin–orbit coupling is left out, which can move the gradients at and beside Au. In our tests it moved some heavy elements' by next to nothing, and Bi's in Bi₂Se₃ by over half."], "caution": "Some of these results are doubtful; see the notes after them.", "structure": {"cell": {"a": 4.434, "c": 7.136}, "sites": [["Ca", "1a", 0, 0, 0], ["Mg", "1b", 0, 0, 0.5], ["Au", "2d", "1/3", "2/3", 0.2967], ["Al", "2d", "1/3", "2/3", 0.6974]], "relaxed_in": "r²SCAN", "starting_structure": "a calculated one from the Alexandria database"}, "values": {"sites": {"Ca": {"Vzz_1e21_V_per_m2": -1.17, "asymmetry": 0.0, "isotope": "43Ca", "quadrupole_coupling_size_MHz": 1.16, "highest_NQR_line_MHz": 0.248}, "Mg": {"Vzz_1e21_V_per_m2": 0.54, "asymmetry": 0.0, "isotope": "25Mg", "quadrupole_coupling_size_MHz": 2.6, "highest_NQR_line_MHz": 0.779}, "Au": {"Vzz_1e21_V_per_m2": 18.1, "asymmetry": 0.0, "Vzz_axis": "along c (towards a neighbouring Al)", "isotope": "197Au", "quadrupole_coupling_size_MHz": 239, "highest_NQR_line_MHz": 120}, "Al": {"Vzz_1e21_V_per_m2": 3.08, "asymmetry": 0.0, "isotope": "27Al", "quadrupole_coupling_size_MHz": 10.9, "highest_NQR_line_MHz": 3.28}}}, "ground_state": {"method": "r²SCAN", "program": "dft", "energy_above_hull_meV_per_atom": 19, "magnetic_order": "none"}, "notes_on_the_results": {"notes": ["By Löwdin's projections in the DFT code, Au's d orbitals hold 9.62 electrons, and dxy + dx²−y² − (dxz + dyz)/2 − dz² is −0.05, with z along the axis of Vzz. These counts move charge from anions to cations, so they compare only between sites with like neighbours, and to about 0.03 electron. A positive imbalance makes Vzz more positive, but uneven p orbitals, which aren't counted, often outweigh it.", "The gradient at Au is less sure than the known error says. Those of linear gold(I) were 11 to 38% too small, and those of square-planar gold(III) up to 1.9 mm/s off, most of all where the measured one is near zero.", "At Ca, Mg and Al, a coarser mesh of k-points may change the gradient by up to a quarter, or by 0.04 × 10²¹ V/m² where it is small."]}, "run_times": {"this_property": ["r²SCAN single point with electric field gradients (6 atoms, 3,600 k-points): 83 s on 4 vCPUs (Intel Xeon).", "r²SCAN single point with electric field gradients on a coarser k-mesh as a check (6 atoms, 1,764 k-points): 20 s on 4 vCPUs (Intel Xeon).", "r²SCAN single point (6 atoms, 847 k-points): 16 s on 4 vCPUs (AMD EPYC).", "Together these used 7.9 vCPU-minutes."]}}